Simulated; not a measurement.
{"formula": "KLi2SbS4", "space_group": "I-42m", "property": "electric field gradients and quadrupole couplings", "method": {"name": "r²SCAN", "program": "dft", "known_error": "In our tests on 74 crystals, 83 quadrupole couplings of various elements lay typically 10% from the measured ones, and within 25% four times in five, though small ones can be far off."}, "notes": ["The gradients are for atoms at rest. Vzz is the tensor's principal value of largest size. A coupling is the size of eQVzz/h, for the isotope's tabulated quadrupole moment Q (Stone, IAEA, INDC(NDS)-0833, 2021).", "Spin–orbit coupling is left out, which can move the gradients at and beside Sb. In our tests it moved some heavy elements' by next to nothing, and Bi's in Bi₂Se₃ by over half.", "The remaining notes are on the crystal's structure and ground state.", "The gap in r²SCAN is typically 20 to 30% too narrow, by our tests."], "values": {"sites": {"K": {"Vzz_1e21_V_per_m2": 0.44, "asymmetry": 0.0, "isotope": "39K", "quadrupole_coupling_size_MHz": 0.639, "highest_NQR_line_MHz": 0.32}, "Li": {"Vzz_1e21_V_per_m2": 0.158, "asymmetry": 0.0, "isotope": "7Li", "quadrupole_coupling_size_MHz": 0.152, "highest_NQR_line_MHz": 0.076}, "Sb": {"Vzz_1e21_V_per_m2": -0.84, "asymmetry": 0.0, "Vzz_axis": "along c", "isotope": "121Sb", "quadrupole_coupling_size_MHz": 11.0, "highest_NQR_line_MHz": 3.3}, "S": {"Vzz_1e21_V_per_m2": 19.4, "asymmetry": 0.14, "isotope": "33S", "quadrupole_coupling_size_MHz": 32.6, "highest_NQR_line_MHz": 16.4}}}, "structure": {"cell": {"a": 6.725, "c": 8.49}, "sites": [["K", "2a", 0, 0, 0], ["Li", "4d", 0, 0.5, 0.25], ["Sb", "2b", 0, 0, 0.5], ["S", "8i", 0.2011, 0.2011, 0.3405]], "relaxed_in": "r²SCAN", "starting_structure": "a calculated one, made by putting other elements into a structure from the Materials Project or the Crystallography Open Database and relaxing it with the learned potential PET-OMat"}, "ground_state": {"method": "r²SCAN", "program": "dft", "energy_above_hull_meV_per_atom": 0, "magnetic_order": "none"}, "notes_on_the_results": {"notes": ["By Löwdin's projections, Sb's p orbital along the axis of Vzz holds 0.83 electrons, and the two across it 0.82 each on average. These counts move charge from anions to cations, so they compare only between sites with like neighbours, and to about 0.03 electron. In our tests an imbalance of under 0.2 electron followed the gradient poorly."]}, "run_times": {"this_property": ["r²SCAN single point with electric field gradients (8 atoms, 192 k-points): 13 s on 4 vCPUs (Intel Xeon).", "r²SCAN single point (8 atoms, 192 k-points): 6 s on 4 vCPUs (AMD EPYC).", "Together these used 76 vCPU-seconds."]}}